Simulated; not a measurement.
{"formula": "YNi2B2C", "space_group": "I4/mmm", "property": "phonon spectrum", "method": {"name": "harmonic phonons by finite displacements in r²SCAN", "program": "The DFT code for the forces and phonopy 4.13 for the interpolation, with our own scripts for the force constants and sums", "known_error": "In our tests on crystals that r²SCAN makes metals without moments, the entropy at 298 K was typically 2% from the measured one and at worst 13% too low (13 crystals), the highest optical frequency at Γ, without any longitudinal shift, typically 4% and at worst 14% (14), and the zone's boundary wasn't tested."}, "notes": ["The force constants are from frozen waves at 13 distinct wavevectors, on a superlattice that is at least 14 Å across.", "The electrons are smeared by 0.15 eV, which weakens any anomaly that comes from the Fermi surface.", "The sums over the modes are given whether or not the crystal survives to each temperature, and leave out anharmonicity, thermal expansion and the electrons' part.", "The k-points can move a metal's low modes far: in our tests a denser mesh raised one by half in one metal, and made a large imaginary one real in another.", "An instability that the Fermi surface causes between the calculated wavevectors could be missed, as could a weak one to a uniform strain.", "The Debye temperature is that of a Debye spectrum with the same mean frequency, and can lie far from the usual one, which rests on the sound waves.", "The dispersion's lines are in the reciprocal axes of the conventional cell, and run from Γ up to the wave that doubles the primitive cell. A point with * is interpolated, which is least sure for the lowest branches, and can make a real mode imaginary.", "Wavevectors q are in the reciprocal axes of the conventional cell."], "values": {"has_imaginary_modes": false, "highest_frequency_cm-1": 1277, "optical_frequencies_at_gamma_cm-1": [142, 142, 168, 205, 284, 284, 425, 425, 429, 465, 465, 471, 471, 833, 1266], "frequencies_at_zone_boundary_cm-1": {"q = (0, 0, 1)": [83, 83, 110, 110, 113, 209, 214, 277, 277, 298, 425, 425, 438, 438, 506, 506, 827, 1277], "q = (1/2, 1/2, 0)": [91, 168, 169, 171, 175, 202, 202, 215, 294, 405, 432, 433, 452, 480, 487, 497, 817, 1259], "q = (1/2, 0, 1/2)": [118, 121, 158, 203, 207, 217, 219, 230, 243, 365, 427, 449, 451, 458, 492, 516, 815, 1266]}, "dispersion_cm-1": {"(ζ, 0, 0)": {"ζ = 0": [0, 0, 0, 142, 142, 168, 205, 284, 284, 425, 425, 429, 465, 465, 471, 471, 833, 1266], "ζ = 1/4*": [72, 107, 151, 154, 160, 178, 199, 266, 270, 415, 426, 443, 465, 468, 472, 489, 828, 1268], "ζ = 1/2": [101, 122, 158, 197, 208, 216, 217, 232, 241, 367, 427, 449, 451, 458, 493, 509, 815, 1267], "ζ = 3/4*": [91, 118, 138, 140, 163, 208, 215, 259, 278, 302, 428, 438, 451, 458, 504, 512, 825, 1268], "ζ = 1": [83, 83, 110, 110, 113, 209, 214, 277, 277, 298, 425, 425, 438, 438, 506, 506, 827, 1277]}, "(ζ, ζ, 0)": {"ζ = 0": [0, 0, 0, 142, 142, 168, 205, 284, 284, 425, 425, 429, 465, 465, 471, 471, 833, 1266], "ζ = 1/8*": [56, 60, 121, 149, 162, 164, 200, 273, 280, 423, 430, 434, 464, 473, 474, 475, 831, 1267], "ζ = 1/4": [106, 112, 150, 164, 190, 196, 222, 238, 268, 417, 433, 438, 449, 477, 486, 487, 822, 1268], "ζ = 3/8*": [110, 150, 168, 173, 191, 193, 198, 245, 276, 409, 432, 436, 459, 474, 479, 494, 817, 1263], "ζ = 1/2": [91, 168, 169, 171, 175, 202, 202, 215, 294, 405, 432, 433, 452, 480, 487, 497, 817, 1259]}, "(0, 0, ζ)": {"ζ = 0": [0, 0, 0, 142, 142, 168, 205, 284, 284, 425, 425, 429, 465, 465, 471, 471, 833, 1266], "ζ = 1/4*": [26, 26, 52, 139, 139, 166, 206, 283, 283, 417, 424, 424, 455, 455, 483, 483, 832, 1266], "ζ = 1/2": [50, 50, 100, 130, 130, 162, 208, 281, 281, 383, 424, 424, 445, 445, 495, 495, 829, 1268], "ζ = 3/4*": [72, 72, 118, 118, 118, 184, 209, 278, 278, 333, 424, 424, 440, 440, 503, 503, 827, 1273], "ζ = 1": [83, 83, 110, 110, 113, 209, 214, 277, 277, 298, 425, 425, 438, 438, 506, 506, 827, 1277]}}, "density_of_states": {"bin_width_cm-1": 100, "percent_of_modes": [3, 27, 20, 4, 30, 4, 0, 0, 6, 0, 0, 0, 6]}, "mean_frequency_cm-1": 383, "mean_frequency_by_element_cm-1": {"Y": 160, "Ni": 219, "B": 539, "C": 621}, "debye_temperature_of_the_mean_frequency_K": 735, "widest_gap_cm-1": 425, "branch_groups": [{"branches": 16, "range_cm-1": [0, 516], "kinetic_energy_percent": {"Ni": 37, "B": 29, "Y": 19, "C": 15}}, {"branches": 1, "range_cm-1": [815, 833], "kinetic_energy_percent": {"B": 99}}, {"branches": 1, "range_cm-1": [1258, 1277], "kinetic_energy_percent": {"C": 65, "B": 35}}], "zero_point_energy_meV_per_atom": 71.2, "vibrational_free_energy_meV_per_atom": {"50 K": 71, "100 K": 70, "200 K": 61, "298 K": 45, "600 K": -40, "1000 K": -207}, "vibrational_entropy_J_per_K_mol_atoms": {"50 K": 0.9, "100 K": 4.3, "200 K": 12.3, "298 K": 19.2, "600 K": 33.9, "1000 K": 45.9}, "isochoric_heat_capacity_J_per_K_mol_atoms": {"50 K": 2.5, "100 K": 7.9, "200 K": 15.2, "298 K": 18.8, "600 K": 22.7, "1000 K": 24.1}, "isochoric_specific_heat_at_298_K_J_per_g_K": 0.47, "mean_on_site_force_constant_N_per_m": {"Y": 153, "Ni": 189, "B": 224, "C": 359}, "rms_displacement_along_one_axis_at_298_K_Å": {"Y": 0.068, "Ni": 0.066, "B": 0.079, "C": 0.074}, "rms_displacement_along_one_axis_at_0_K_Å": {"Y": 0.036, "Ni": 0.039, "B": 0.06, "C": 0.055}, "rms_displacement_by_axis_at_298_K_Å": {"Y": {"c": 0.083, "perpendicular to c": 0.06}, "Ni": {"c": 0.069, "perpendicular to c": 0.065}, "B": {"c": 0.081, "perpendicular to c": 0.078}, "C": {"c": 0.077, "perpendicular to c": 0.072}}}, "measured": ["Measured: Debye temperature 525 K (body-centred tetragonal borocarbide, single crystal, from elastic constants, resonant ultrasound spectroscopy).", "Measured: Debye temperature 525 K (300 K, from elastic constants, RVS).", "Measured: Debye temperature 533 K (single crystal, calorimetric, relaxation calorimetry)."], "structure": {"cell": {"a": 3.519, "c": 10.404}, "sites": [["Y", "2a", 0, 0, 0], ["Ni", "4d", 0, 0.5, 0.25], ["B", "4e", 0, 0, 0.3565], ["C", "2b", 0, 0, 0.5]], "relaxed_in": "r²SCAN", "starting_structure": "a calculated one from the Materials Project"}, "ground_state": {"method": "r²SCAN", "program": "dft", "energy_above_hull_meV_per_atom": 0, "magnetic_order": "none"}, "notes_on_the_results": {"notes": ["The zone's boundary is listed only where a wave doubles the cell. The softest mode there has 88% of its kinetic energy on Ni and 12% on B, and moves the atoms mostly perpendicular to c. Ni moves furthest."]}, "run_times": {"this_property": ["r²SCAN single point (6 atoms, 2,048 k-points): 13 s on 4 vCPUs (AMD EPYC).", "r²SCAN single point, 62 runs: from 16 s (6 atoms, 2,048 k-points) to 2.4 min (24 atoms, 512 k-points) on 16 vCPUs, summing to 60 min.", "phonopy, phonon spectrum and thermal properties from given force constants (6 atoms): 2 s on 4 vCPUs (AMD EPYC).", "phonopy, phonon density of states from given force constants (6 atoms): 2 s on 4 vCPUs (AMD EPYC).", "phonopy, phonon dispersion from given force constants (6 atoms): 2 s on 4 vCPUs (AMD EPYC).", "Together these used 16 vCPU-hours."]}}